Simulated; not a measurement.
{"formula": "ZrO2", "space_group": "P2_1/c", "property": "point defect", "of": {"defect": "Si on O's site", "site": ["O", "4e", 0.4313, 0.1674, 0.6551]}, "method": {"name": "HSE06 supercell at one k-point, with the atoms relaxed from where r²SCAN left them after a search in PBEsol, and corrected for its size, with r²SCAN's changes of energy in a larger supercell of 144 atoms", "program": "VASP 6.6.1, with our DFT code for the band gap and the permittivities, and pydefect 0.10.1 for the correction", "known_error": "This sort of defect wasn't checked systematically, but donors' levels deeper than 0.1 eV were 0.3 eV from measured ones on average, and anion vacancies' 0.5 eV; those tests had no larger supercell and no relaxation in the hybrid. This method failed a later check on impurities of many sorts, though it would have passed without the cases in Ge. It missed 11 of 52 measured levels, and we allowed at most a fifth. With each missed one put at a band edge, it was off by 17% of the gap on average, and a guess of mid-gap by 24%. That leaves out 54 more, which it hadn't settled or hadn't been run for. Of the 33 in hosts other than Ge it missed 2, and was off by 9%, against that guess's 24%."}, "notes": ["The remaining notes are on the crystal's structure and ground state.", "The gap in r²SCAN is typically 20 to 30% too narrow, by our tests."], "caution": "Some of these results are doubtful; see the notes after them.", "values": {"host_band_gap_eV": 5.26, "stable_charges": [4, 2, 0, -2], "further_charges_may_be_stable": true, "transition_levels": [{"charges": "+4/+2", "above_valence_band_eV": 3.39, "below_conduction_band_eV": 1.86}, {"charges": "+2/0", "above_valence_band_eV": 4.32, "below_conduction_band_eV": 0.94}, {"charges": "0/-2", "above_valence_band_eV": 4.67, "below_conduction_band_eV": 0.59}]}, "structure": {"cell": {"a": 5.154, "b": 5.225, "c": 5.332, "beta": 99.41}, "sites": [["Zr", "4e", 0.2239, 0.0422, 0.2903], ["O", "4e", 0.0503, 0.7427, 0.5222], ["O", "4e", 0.4313, 0.1674, 0.6551]], "relaxed_in": "r²SCAN", "starting_structure": "a measured one from the Crystallography Open Database"}, "ground_state": {"method": "r²SCAN", "program": "our DFT code", "energy_above_hull_meV_per_atom": 0, "magnetic_order": "none"}, "notes_on_the_results": {"notes": ["Charges from +4 to −2 were calculated, in a supercell of 72 atoms whose images lie 9.6 Å apart. There, at one mean-value k-point, away from Γ, VASP relaxed 103 defect structures with PBEsol, and then, with r²SCAN, the best at each charge that the defect held. A relaxation stops, often at its first step in the second functional, once it is predicted to gain under 4 meV more in the first or 8 meV in the second, and that gain is counted. One that runs out of steps may have up to 50 meV left. The size correction (after Kumagai and Oba) uses a static permittivity of 17 to 23 by axis. Each of two sites of O had its own search through the charges. The numbers here are for the site O2, on which the defect costs least in r²SCAN, to within 0.05 eV, at a charge of 0.", "VASP then relaxed the perfect cell and seven of the defect's structures in HSE06, on the same lattice. The perfect cell's atoms moved by up to 0.01 Å, which gained 0.03 eV, and the defect's structures were given the same moves beforehand. The valence-band top is the perfect cell's highest level, moved by r²SCAN's step from its k-point to the true top. The gap of 5.26 eV is HSE06's by our DFT code on r²SCAN's structure, plus the 0.05 eV by which relaxing widened it at the cell's k-point.", "With r²SCAN, VASP also relaxed the states that are stable or nearly so in a larger supercell, of 144 atoms whose images lie 12.5 Å apart, and corrected them likewise. That changed their energies by +0.06 eV at +4, +0.11 eV at +3, 0.00 eV at +2, −0.01 eV at +1, +0.05 eV at 0, +0.01 eV at −1 and +0.37 eV at −2. HSE06 wasn't run in that cell, and its energies at those charges are given the same changes. A still larger cell might move a level by up to as much again, either way.", "As the Fermi level rises through the gap, the defect's charge goes from +4 to +2, then 0, then −2. (+4/+2) lies 3.39 eV above the valence-band top and 1.86 eV below the conduction-band bottom. It takes more than one electron at once (negative U), and there the charge +3 lies 0.50 eV higher. (+2/0) lies 4.32 eV above the valence-band top and 0.94 eV below the conduction-band bottom. It takes more than one electron at once (negative U), and there the charge +1 lies 0.17 eV higher. (0/−2) lies 4.67 eV above the valence-band top and 0.59 eV below the conduction-band bottom. It takes more than one electron at once (negative U), and there the charge −1 lies 0.19 eV higher.", "Counting from the valence-band top, the study from r²SCAN's energies, in HSE06's gap of 5.21 eV on r²SCAN's structure, has (+4/+2) at 3.34 eV; (+2/0) at 4.18 eV; (0/−2) at 4.60 eV.", "At a charge of −2, it has 5 Zr at 2.45 to 2.96 Å and 5 O at 2.69 to 2.94 Å, where O had 3 Zr at 2.06 to 2.15 Å and 2 O at 2.80 to 2.85 Å, and lies 1.3 Å off the site, and one O atom has moved 1.0 Å away from the defect's site. At a charge of 0, it has 1 O at 1.75 Å, where O had 3 Zr at 2.06 to 2.15 Å (of which 3 Zr are now 2.51 to 2.81 Å away), and lies 1.3 Å off the site. At a charge of +2, it has 2 O at 1.71 to 1.76 Å, where O had 3 Zr at 2.06 to 2.15 Å (of which 3 Zr are now 2.65 to 2.75 Å away), and lies 1.4 Å off the site. At a charge of +4, it has 3 O at 1.66 to 1.71 Å, where O had 3 Zr at 2.06 to 2.15 Å (of which 3 Zr are now 2.62 to 2.82 Å away), and lies 1.4 Å off the site.", "The defect's own relaxation in HSE06 gained 0.03 eV at +4, 0.02 eV at +3, 0.02 eV at +2, 0.03 eV at +1, 0.02 eV at 0, 0.03 eV at −1 and 0.02 eV at −2.", "The following capture's numbers are only for information, and aren't settled, since one of its two states isn't counted as stable. At a charge of 0 the defect can capture a hole from the valence-band top, which frees 4.15 eV. The atoms then move, by 3.9 amu^½ Å in mass-weighted distance, and give 0.95 eV to phonons, so the emission peaks at 3.19 eV. Of that relaxation, 0.34 eV is the correction for the cell's size, mostly for the ions' polarisation beyond it. The motion and its forces are only those within the cell. By the forces that set off that motion, the phonons' mean energy is 59 meV, and so the Huang–Rhys factor is 16. That makes the band 0.56 eV wide at half its height in the cold, and 0.62 eV at 300 K. The two states' parabolas cross 2.7 eV up, which is the classical barrier to capture without light. Any error in HSE06's gap passes into these energies. This capture is at the level (+1/0), 4.15 eV above the valence-band top and 1.11 eV below the conduction-band bottom. That isn't among the levels above, since the state at a charge of +1 misses being stable by 0.17 eV where it comes nearest. In that state, with one unpaired electron and 34% of the atoms' spin on one Zr, it has 2 O at 1.77 to 1.84 Å, where O had 3 Zr at 2.06 to 2.15 Å (of which 3 Zr are now 2.54 to 2.76 Å away), and lies 1.4 Å off the site.", "The levels on the other site are only for information, and are from r²SCAN's energies in the first supercell, counted from HSE06's valence-band top. On O1 it costs 0.35 eV more in mid-gap, and has (+4/+3) at 3.38 eV; (+3/+2) at 3.42 eV; (+2/+1) at 4.39 eV; (+1/−2) at 4.54 eV.", "No charge more positive than +4 was calculated, though it may reach one, so a level may be missing. Only the nearest neighbours are listed, so longer bonds may be left out. An element's sites are numbered in the order in which the structure lists them.", "HSE06 often makes so wide a gap too narrow, by a few tenths of an eV or, in the widest, by over 2 eV, so levels may lie further from one edge or both than is given, and one just inside the true gap may be missed.", "The functionals r²SCAN and HSE06 agree that this defect can turn positive (a donor level) or negative (an acceptor level), and that it is stable at a charge of +4, +2, 0 and −2. A level counts here however deep it is, and needn't dope the crystal. Further charges may be stable in each. Of the levels that can be compared, (+2/0) differs most: r²SCAN and HSE06 put it 80% and 82% of the way up their gaps, and differ by 2% of the gap. These results aren't independent: the hybrid starts from r²SCAN's structures and spins and tries no other charge, and r²SCAN takes HSE06's band edges. The defect wasn't calculated in DD-RSH-CAM."]}, "run_times": {"this_property": ["Our DFT code, r²SCAN single point (12 atoms, 72 k-points): 8 s on 4 vCPUs (AMD EPYC).", "Our DFT code, HSE06 single point with band energies (12 atoms, 40 k-points, bands at 5 k-points): 29 s on 16 vCPUs (AMD EPYC).", "Our DFT code, r²SCAN single point with band energies (12 atoms, 126 k-points, bands at 4 k-points): 7 s on 4 vCPUs (AMD EPYC).", "Our DFT code, r²SCAN DFPT Γ-point phonons, permittivity and Born charges with their ground state (12 atoms, 72 k-points, further k-points of its own for the field's response): 28 s on 16 vCPUs (Intel Xeon).", "pydefect, finite-size charge corrections, 104 runs: 2 to 4 s each on 4 vCPUs (AMD EPYC), summing to 4.6 min.", "Its runs, timed or not, include those on the perfect crystal, and the semilocal search for the defect's structures."]}}